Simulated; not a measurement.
{"formula": "SrLa2Ru", "space_group": "R3m", "property": "optical response and colour of a metal", "method": {"name": "r²SCAN", "program": "dft", "known_error": "In our tests on 21 metals, its reflectance near 633 nm missed the measured one by 4 percentage points in the median, but by 19 to 28 in copper, TiN and AuAl₂, and in an earlier test by 38 in VN."}, "notes": ["The spectrum is that of independent particles, without local fields or spin–orbit coupling. The free electrons' damping isn't calculated, but taken as 0.1 eV. The transitions between bands are smeared by 0.1 eV, and their lifetimes, which would smooth peaks and dips, are left out.", "A reflectance is a flat surface's at normal incidence, and the colour is that of its mirror reflection in daylight. They and ε are means over polarisations. The film is free-standing and has that mean ε, and the sunlight is AM1.5G. The sphere is far smaller than the wavelength, and a value for a range is a mean over photon energy. The dip is the lowest clear local minimum from 390 to 750 nm, and its place is only rough.", "These are the figures of the magnetic order that is given, and can change much with that order. The plasma energy and colour can be far off if the moments are false. r²SCAN misplaces the f levels of La, so the transitions from or to them are unreliable.", "The lowest plasmon is taken as the first energy at which ε₁ rises through zero with an ε₂ under 2, or under 5 if that zero is sharp. The strongest peak of energy loss can lie far higher. Over 8 eV ε₁ often grazes zero, so the plasmon can be many eV wide, and another zero could have counted. Its energy hasn't been tested against measurement.", "The remaining notes are on the crystal's structure and ground state.", "r²SCAN can give a metal moments that are too large, or that the real one lacks, and can choose the wrong order."], "values": {"unscreened_plasma_energy_of_free_electrons_eV": 2.02, "least_unscreened_plasma_energy_over_polarisations_eV": 1.94, "polarisation_of_plasmon_and_onset": "along c", "lowest_plasmon_eV": 9.46, "interband_onset_eV": null, "reflectance_percent": {"450 nm": 51, "550 nm": 51, "633 nm": 51, "650 nm": 51}, "permittivity_at_633_nm": {"ε1": 1.2, "ε2": 18}, "dip_in_reflectance": {"wavelength_nm": 420, "reflectance_percent": 49}, "interband_ε2": {"0.5 eV": 45, "0.75 eV": 36, "1 eV": 24, "1.25 eV": 23, "1.5 eV": 19, "2 eV": 18, "3 eV": 12, "5 eV": 3.6}, "colour_CIELAB": {"L*": 77, "a*": 0, "b*": 0, "C*": 0}, "sunlight_absorbed_by_an_opaque_piece_percent": 47, "daylight_through_a_10_nm_film_percent": 27, "width_of_hyperbolic_range_eV": 0.0, "absorption_of_a_small_sphere_in_water_um2_per_um3": {"400 to 700 nm": 18, "700 to 1350 nm": 6.1}, "mean_interband_ε2_from_800_to_2500_nm": 28}, "structure": {"cell": {"a": 4.206, "c": 29.874}, "sites": [["Sr", "3a", 0, 0, 0], ["La", "3a", 0, 0, 0.2178], ["La", "3a", 0, 0, 0.4527], ["Ru", "3a", 0, 0, 0.8357]], "relaxed_in": "r²SCAN", "starting_structure": "a calculated one from the Alexandria database"}, "ground_state": {"method": "r²SCAN", "program": "dft", "energy_above_hull_meV_per_atom": 56, "magnetic_order": "ferromagnetic", "kind_of_order_is_decided_in_this_method": false}, "notes_on_the_results": {"notes": ["The free electrons' plasma energy is 2.02 eV (1.9 across c and 2.2 along c). The plasmon is given for light polarised along c, where the crystal conducts best. That polarisation's ε₁ first rises through zero at 0.51 eV, but with an ε₂ of 41 that is too damped to count as a plasmon. The lowest zero that is sharp, or has little loss, is the plasmon at 9.46 eV.", "Up to 8 eV, the mean ε₂ of the transitions between bands has a local peak of 4.2 at 6.0 eV. For light polarised along c, the ε₂ of the transitions between bands is already over 1 at 0.3 eV, the lowest energy that is looked at, so no onset is given. A clear window, in which it stays under 1 just above the plasmon, is looked for only where the plasmon lies under 5 eV.", "At 633 nm, by axis, ε is −0.29 + 18i across c and 4.2 + 18i along c. Depending on the polarisation, it reflects 52% across c and 49% along c, a contrast of 3 points.", "Between 0.5 and 5 eV, a small sphere of it in water absorbs with its most prominent peak at 4.84 eV, where its cross-section for each volume is 128 μm² per μm³ and ε is −2.6 + 3.5i for the polarisation that absorbs most. The sphere's plasmon needs ε₁ near −3.5 and a small ε₂.", "From 1.79 eV to 2.09 eV, ε₁ is negative for one polarisation and positive for another, and that is the widest of several such stretches. But to count as hyperbolic it has to be larger in size than ε₂ in both, and no such range is 0.05 eV wide. Within that stretch it comes nearest at 1.88 eV, where ε is −0.38 + 19i across c and 4.6 + 17i along c."]}, "run_times": {"this_property": ["r²SCAN single point with independent-particle optics (4 atoms, 1,728 k-points, 100 bands, k·p interpolation between the k-points, spin-polarised): 1.9 min on 16 vCPUs (AMD EPYC)."]}}